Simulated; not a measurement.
{"title": "Diffusion of Ir through Ta, by vacancies", "series": ["Guests in Ta, on the host's site", "Ir in elemental metals, on the host's site"], "method": "Plane-wave PAW DFT in our DFT code, in a neutral periodic cell of the ideal crystal, of fixed size, at 0 K, with no zero-point energy or spin–orbit coupling. The learned potential PET-OMat-S 1.0 proposed starting structures, and gives none of the values. r²SCAN relaxed them with quicker settings: a 2×2×2 k-mesh, a smearing of 0.2 eV, coarser grids, larger cores for a host's late metals, and plane waves that fade out around 390 eV. r²SCAN's energies are single points at those structures, on a 5×5×5 mesh (interpolated from a coarser one) with that cutoff at 570 eV and a search for lower electronic and magnetic states, and are extrapolated from a smearing of 0.1 eV to none. PBEsol, RPBE and optB86b-vdW gave single points on the coarse mesh, with spin only where r²SCAN has moments and with those structures stretched to each one's own lattice, and take r²SCAN's correction for the mesh. Tantalum has 13 valence electrons.", "search": "The potential found 4 forms and tried 29 paths between them. r²SCAN then made 5 relaxations, screened the saddles that could matter by single points, and made 2 climbing-image elastic bands, from bent starts. No saddle's vibrations were calculated. The search allows one vacancy, within 5.2 Å of the guest, and at most one host atom on a wrong site, so it leaves out clusters of vacancies. This is diffusion through the perfect lattice, while in a real film grain boundaries are often much faster.", "definitions": "The migration barrier is the highest saddle of the lowest path found on which the guest can travel without end, over the defect's lowest form. The pair has to travel as a whole, so the vacancy must also get round the guest, or leave it and come back. A binding energy is positive where the two attract. The activation energies are the highest saddle over the lone guest on its site, with and without the cost of making the vacancy, and hold at low temperature while few guests are paired. But where a vacancy costs less than the binding energy, most guests on these sites are paired in equilibrium, so the one with equilibrium vacancies counts from the pair, and equals the migration barrier. Clusters aren't allowed for. A guest that prefers another sort of site has to pay that difference too. A removed host atom joins the host. A relaxation volume is by how much the defect would swell a free crystal, and directions are on the conventional cell's three axes.", "known_errors": "Against measurements, the main method's activation energies were 7% off on average (0.23 eV, and at worst 32% too low, for Pt in Pt) for self-diffusion in 9 metals, and 6% off on average (0.22 eV, and at worst 17% too high, for Al in Zr) for 14 solutes in Ni, W, Ti and Zr. Differences between guests in one host were off by 0.28 eV, which is 74% of their mean size, and 10 of the 11 over 0.3 eV had the right sign. That misses our mark for the differences. The barrier wasn't checked apart from the other terms. In tests, a final mesh 1.6 times as dense moved 9 barriers by 0.01 eV on average (0.4% of their size, and 0.03 eV at most), and 21 vacancies' formation energies by 0.03 eV on average (1.4% of their size, and 0.13 eV at most). Cells of twice the size moved 14 barriers by 0.09 eV on average (3.0% of their size, and 0.39 eV at most), and 12 vacancies' formation energies by 0.07 eV on average (2.3% of their size, and 0.29 eV at most). VASP in our DFT code's place moved 7 barriers by 0.01 eV on average (0.3% of their size, and 0.02 eV at most), and 4 vacancies' formation energies by 0.01 eV on average (0.3% of their size, and 0.02 eV at most). The search can miss a lower path or form. Of 53 routes that a test searched again, twice as hard and with other potentials, 4 ended with a saddle or a resting form over 0.1 eV lower, and 2 with one that much higher, by up to 23% of the barrier. Binding energies are less sure in proportion. The denser mesh moved 7 of them by 0.03 eV on average (9% of their size, and 0.06 eV at most), and the larger cells moved 10 by 0.04 eV (10%, and 0.14 eV at most).", "host": {"name": "Ta", "structure": "body-centred cubic", "space_group": "Im-3m (229)", "r²SCAN lattice constants, Å": [3.305, 3.305, 3.305], "r²SCAN bulk modulus, GPa": 201, "supercell": "108 sites, at least 14.02 Å from their images"}, "values": {"migration barrier, eV": {"r²SCAN": 2.2, "PBEsol": 2.07, "RPBE": 1.94, "optB86b-vdW": 1.99}, "vacancy's formation energy, eV": {"r²SCAN": 3.17, "PBEsol": 3.28, "RPBE": 2.95, "optB86b-vdW": 3.19}, "activation energy with equilibrium vacancies, eV": {"r²SCAN": 5.02, "PBEsol": 5.02, "RPBE": 4.57, "optB86b-vdW": 4.86}, "binding energy of the lowest pair, eV": {"r²SCAN": 0.35, "PBEsol": 0.32, "RPBE": 0.32, "optB86b-vdW": 0.32}, "activation energy at a fixed concentration of vacancies, eV": {"r²SCAN": 1.85, "PBEsol": 1.75, "RPBE": 1.62, "optB86b-vdW": 1.67}, "r²SCAN binding energy of a pair 4.67 Å apart, partly with the quicker settings, eV": -0.13, "the path's highest hop that moves the guest": {"in which": "the guest moves 1.51 Å", "its top over the lowest pair, eV": {"r²SCAN": 2.2, "PBEsol": 2.07, "RPBE": 1.94, "optB86b-vdW": 1.99}}, "directions": "That barrier is for travel in all three dimensions.", "agreement": "r²SCAN, PBEsol, RPBE and optB86b-vdW put the migration barrier from 1.94 to 2.20 eV, a spread of 12% of r²SCAN's value."}, "rates": {"about": "Each is log₁₀ of a rate in s⁻¹, as ν exp(−E/kT) with that functional's energy. ν is 4.1 THz, the frequency in a sine-shaped well of the limiting hop's r²SCAN height, length and mass. That leaves out the entropy and the number of equivalent hops, which can add two or more decades, and an error of 0.1 eV is 0.75 decades at 400 °C.", "one pair's passages over the highest saddle": {"100 °C": {"r²SCAN": -17.1, "PBEsol": -15.4, "RPBE": -13.6, "optB86b-vdW": -14.2}, "400 °C": {"r²SCAN": -3.8, "PBEsol": -2.9, "RPBE": -1.9, "optB86b-vdW": -2.3}, "800 °C": {"r²SCAN": 2.3, "PBEsol": 2.9, "RPBE": 3.5, "optB86b-vdW": 3.3}}, "one guest atom's, with equilibrium vacancies": {"100 °C": {"r²SCAN": -55.2, "PBEsol": -55.3, "RPBE": -49.1, "optB86b-vdW": -53.0}, "400 °C": {"r²SCAN": -25.0, "PBEsol": -25.0, "RPBE": -21.6, "optB86b-vdW": -23.8}, "800 °C": {"r²SCAN": -11.0, "PBEsol": -11.0, "RPBE": -8.8, "optB86b-vdW": -10.2}}}, "the lowest form, in r²SCAN": {"form": "The guest is on a site of Ta, 0.04 Å from its centre. Empty site: Ta (3.3 Å from the guest).", "guest's nearest atoms' distances, Å": {"Ta": [2.8, 2.8, 2.81, 2.81, 2.81, 2.81, 2.81, 2.82, 3.29, 3.29, 3.29, 3.29, 3.29]}, "guest's Bader charge, e": -2.08, "guest's Bader volume, Å³": 23.9, "guest's moment, μB": 0.0, "relaxation volume, Å³": -13.2, "atoms around the guest (x y z from it, Å)": "Ta 1.73 1.56 -1.56; Ta 1.73 1.56 1.56; Ta 1.73 -1.56 1.56; Ta 1.73 -1.56 -1.56; Ta -1.60 1.64 1.64; Ta -1.60 1.64 -1.64; Ta -1.60 -1.64 -1.64; Ta -1.60 -1.64 1.64; Ta -3.29 0.00 0.00; Ta 0.05 0.00 -3.29; Ta 0.04 3.29 0.00; Ta 0.04 0.00 3.29; Ta 0.05 -3.29 0.00"}, "the highest saddle, in r²SCAN": {"on a hop in which": "the guest moves 1.51 Å", "guest's nearest atoms' distances, Å": {"Ta": [2.73, 2.73, 2.73, 2.78, 2.79, 2.79, 3.22, 3.23, 3.24]}, "guest's Bader charge, e": -1.69, "guest's Bader volume, Å³": 25.2, "guest's moment, μB": 0.0, "relaxation volume, Å³": -11.0, "atoms around the guest (x y z from it, Å)": "Ta -2.29 1.05 -1.04; Ta 1.04 -2.30 -1.04; Ta 1.03 1.04 2.30; Ta 2.68 -0.52 0.53; Ta -0.52 -0.52 -2.69; Ta -0.52 2.69 0.52; Ta -2.16 -2.16 -1.01; Ta -2.16 1.02 2.17; Ta 1.02 -2.17 2.18"}, "path": {"about": "Energies here are r²SCAN's with the quicker settings, over form A, which is the lowest with the final ones. These hops can be repeated without end, and each round advances the guest by 0.95 Å along [1 1 -1] on average.", "forms": {"A": {"energy, eV": 0.0, "form": "The guest is on a site of Ta, 0.04 Å from its centre. Empty site: Ta (3.3 Å from the guest)."}, "B": {"energy, eV": 0.56, "form": "The guest is on a site of Ta, 0.08 Å from its centre. Empty site: Ta (2.9 Å from the guest)."}, "C": {"energy, eV": 1.99, "form": "The guest lies off the sites, 1.43 Å from the nearest. Empty sites: Ta (1.4 Å from the guest), Ta (1.4 Å from the guest)."}}, "hops": [{"from": "A", "to": "B", "in which": "an atom of Ta moves 2.56 Å", "top, eV": 1.06}, {"from": "B", "to": "C", "in which": "the guest moves 1.51 Å", "top, eV": 2.1}, {"from": "C", "to": "B", "in which": "the guest moves 1.51 Å", "top, eV": 2.1}, {"from": "B", "to": "A", "in which": "an atom of Ta moves 2.56 Å", "top, eV": 1.06}]}, "run_times": ["r²SCAN relaxation of the perfect supercell, in our DFT code (108 atoms): 93 s on 16 vCPUs (AMD EPYC).", "r²SCAN single points at the full cutoff, on the fine mesh with a search for lower electronic states, and on the coarse mesh, in our DFT code, 5 runs (107 to 108 atoms): 48 to 61 s each on one H100.", "single points in PBEsol, RPBE, optB86b-vdW, in our DFT code, 4 runs (107 to 108 atoms): 12 to 18 s each on one H100.", "relaxations of a reference crystal or molecule in each functional, in our DFT code, 4 runs (1 atoms): 8 to 24 s each on 8 vCPUs (AMD EPYC).", "a search for forms and paths with the learned potential PET-OMat-S 1.0, which only proposes structures (107 atoms): 256 s on 8 vCPUs (AMD EPYC).", "a stretch of the search for the lowest path, which is many r²SCAN relaxations and elastic bands, in our DFT code (107 atoms): 65 s on one H100.", "a search for single sites' forms with the learned potential PET-OMat-S 1.0, which only proposes structures, 2 runs (107 to 108 atoms): 33 to 107 s each on 4 vCPUs (AMD EPYC, Intel Xeon).", "r²SCAN relaxations of one site, in our DFT code, 2 runs (107 to 108 atoms): 90 to 398 s each on 8 vCPUs (AMD EPYC, AMD EPYC 9755)."]}